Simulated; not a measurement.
{"formula": "Rb2Zn3S4", "space_group": "Ibam", "property": "refractive index and optical absorption", "method": {"name": "r²SCAN by independent particles, moved to HSE06's gap, without excitons, local fields, phonons or spin–orbit coupling", "program": "dft", "known_error": "In our tests on 54 crystals with direct gaps over 1.2 eV, it missed the refractive index measured below the gap by 3% on average, while Abbe numbers were about a quarter too high, and absorption near the edge was often only half the measured."}, "notes": ["The onsets share the error of HSE06's gap. In our tests on 150 semiconductors to which it gave 1 to 4 eV, HSE06 missed the measured gap by 0.3 eV on average, and was up to about 1 eV too narrow in ionic ones.", "The remaining notes are on the crystal's structure and ground state.", "The gap in r²SCAN is typically 20 to 30% too narrow, by our tests."], "structure": {"cell": {"a": 5.747, "b": 11.108, "c": 13.54}, "sites": [["Rb", "8j", 0.2337, 0.379, 0], ["Zn", "4a", 0, 0, 0.25], ["Zn", "8g", 0, 0.2754, 0.25], ["S", "16k", 0.2218, 0.1326, 0.1517]], "relaxed_in": "r²SCAN", "starting_structure": "a calculated one from the Materials Project"}, "values": {"refractive_index_at_long_wavelengths": 2.09, "electronic_permittivity": 4.37, "refractive_index_at_589_nm": 2.16, "refractive_index_at_589_nm_by_polarisation": {"along a": 2.19, "along b": 2.18, "along c": 2.12}, "birefringence_at_long_wavelengths": 0.058, "birefringence_at_589_nm": 0.067, "abbe_number": 21, "onset_of_direct_absorption_at_1_per_μm_eV": 3.87, "onset_above_band_gap_eV": 0.04, "onset_of_direct_absorption_at_10_per_μm_eV": 4.83, "direct_absorption_at_589_nm_per_μm": 0, "efficiency_of_an_ideal_solar_cell_0.5_μm_thick_by_direct_absorption_percent": 0.1}, "ground_state": {"method": "r²SCAN", "program": "dft", "energy_above_hull_meV_per_atom": 0, "magnetic_order": "none"}, "notes_on_the_results": {"notes": ["Every transition is moved up by 0.54 eV, which makes the least direct gap 3.83 eV, as in HSE06. That is also its band gap.", "The transition across r²SCAN's least direct gap, at Γ, is allowed: its Kane energy 2|p|²/m is 5.59 eV, as a mean over polarisations (0.00 along a, 8.6 along b and 8.1 along c). That is summed over the 2 transitions within about 0.03 eV of the lowest. Another strong transition lies only 0.05 eV higher, and isn't counted.", "The polarisations' onsets lie close together: their spread, from where one reaches 1 per μm to where all do, is 0.05 eV.", "Up to 11 eV, the mean ε₂, smoothed, has a peak of 8.5 at 6.8 eV."]}, "run_times": {"this_property": ["HSE06 single point with band energies (18 atoms, 24 k-points, bands at 2 k-points): 31 s on 16 vCPUs (AMD EPYC).", "r²SCAN single point with independent-particle optics, 2 runs (18 atoms, 45 k-points): 23 s (1 k-point for the optics, 36 empty bands) and 6.6 min (80 empty bands) on 4 vCPUs (AMD EPYC).", "Together these used 36 vCPU-minutes."]}}